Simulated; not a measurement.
{"material": "amorphous Hf₈₈Zr₁₂ oxide", "family": "amorphous high-κ oxides", "design": {"base": "Hf", "second": "Zr", "second_percent": 12, "third": null, "third_percent": 0, "fourth": null, "fourth_percent": 0, "nitrogen": 0}, "nominal_atomic_percent": {"Hf": 29.33, "O": 66.67, "Zr": 4.0}, "method": "One cell of this glass, which learned potentials quenched from the melt and DFT then relaxed. One cell's values scatter about the glass's. Springs kept the hot anions from pairing. So fast a quench leaves more disorder than a real glass has, and the composition may really crystallise or unmix. VASP then calculated the cells in r²SCAN+rVV10 at one k-point, without spin. A cell counts as relaxed if no force is over 0.15 eV/Å. A learned potential proposes how the ions follow a strain or a field, and directions in which it slides are pinned. That can leave one cell's modulus a fifth too high. The moduli are Voigt's averages, an upper bound. Neighbours are counted within 1.32 times the cation's usual distance to its three nearest anions, and their means are over the cations. The mean bond length averages each kind of bond's median. The formation energy is from the elements' crystals and molecules, whose runs had their own cutoff and k-meshes, with no correction. The electrons' responses are plain r²SCAN's. The spectrum is of independent electrons on a finer mesh, with the empty bands raised by HSE06's shift. Tauc's line is fitted where α is 30,000 to 200,000 per cm, and no gap is given where it ends well below the cells' lowest transitions. The index is at 633 nm, from ε∞ in a finite field, with that spectrum's dispersion.", "check_against_measurements": {"summary": "Against measurements on dense films and bulk glasses of oxides and oxynitrides, this method's mean error, and its root-mean-square error in a change, were: density 1% low and 5% (45 cases); Young's modulus 18% low and 21% (29 cases); index 1% high and 3% (34 cases); dielectric constant κ 3% low and 37% (76 cases); Tauc gap 13% low and 23% (31 cases, and 1 with no value). Over amorphous materials of all sorts, they were 1% high and 2% for 50 bond lengths, and 1% high and 13% for 53 coordination numbers. No formation energy or thermal conductivity was compared.", "properties": {"density": {"bar": "met", "least_change_taken_as_resolved": "12%"}, "Young's modulus": {"bar": "missed, with an error in a change of 21% (23% among films), against a bar of 11% and 64% for predicting no change", "least_change_taken_as_resolved": "26%"}, "refractive index": {"bar": "missed, with an error in a change of 4.1% among films, against a bar of 3.5% and 19% for predicting no change", "least_change_taken_as_resolved": "7%"}, "dielectric constant κ": {"bar": "missed, with an error in a change of 37% (45% among films), against a bar of 15% and 90% for predicting no change", "least_change_taken_as_resolved": "57%"}, "Tauc gap": {"bar": "missed, with an error in a change of 23%, against a bar of 9% and 39% for predicting no change", "least_change_taken_as_resolved": "26%"}, "mean bond length": {"bar": "missed, with an error in a change of 2.7% among films, against a bar of 2% and 22% for predicting no change", "least_change_taken_as_resolved": "4%"}, "mean coordination number": {"bar": "missed, with an error in a change of 13% (15% among films), against a bar of 10% and 69% for predicting no change", "least_change_taken_as_resolved": "17%"}}}, "atoms_in_the_cell": {"Hf": 29, "O": 66, "Zr": 4}, "density_g_per_cm3": 9.078, "youngs_modulus_gpa": 156.922, "mean_coordination": 6.576, "mean_bond_length_angstrom": 2.116, "formation_energy_ev_per_atom": -3.726, "bulk_modulus_gpa": 149.636, "shear_modulus_gpa": 59.206, "failures": [], "structure_from_the_learned_potential": {"cubic_cell_side_angstrom": 10.677, "positions_angstrom": {"Hf": [[0.932, 2.011, 3.887], [4.162, 3.22, 3.189], [7.206, 5.069, 1.15], [9.614, 0.206, 9.404], [3.987, 2.617, 6.309], [8.822, 8.444, 7.081], [5.674, 6.16, 3.736], [10.067, 4.963, 5.894], [9.279, 7.428, 0.191], [3.122, 6.614, 2.274], [8.548, 8.023, 3.666], [7.308, 3.043, 4.17], [6.613, 8.703, 9.569], [3.571, 9.599, 3.899], [4.537, 6.235, 10.132], [10.403, 4.85, 2.69], [1.271, 3.016, 8.434], [0.442, 9.567, 2.688], [2.156, 8.647, 9.737], [1.932, 0.795, 0.756], [9.194, 2.008, 1.503], [4.01, 3.186, 10.503], [6.618, 5.703, 6.813], [3.068, 5.534, 7.182], [4.79, 8.299, 7.084], [9.289, 1.839, 6.683], [4.076, 0.444, 8.75], [1.555, 5.587, 10.412], [6.627, 10.483, 4.582]], "O": [[2.847, 2.355, 4.465], [10.202, 0.694, 2.859], [7.615, 1.269, 5.492], [5.71, 7.099, 5.514], [4.974, 2.276, 8.161], [8.74, 8.89, 9.316], [3.295, 10.294, 10.466], [9.261, 5.645, 1.047], [1.148, 9.55, 0.813], [3.067, 4.401, 9.096], [0.224, 1.359, 8.131], [7.95, 3.295, 0.243], [4.922, 9.746, 5.508], [9.552, 8.423, 1.873], [5.737, 10.097, 8.264], [4.952, 6.19, 7.994], [8.601, 3.803, 2.662], [5.457, 1.586, 10.582], [5.351, 2.402, 4.673], [10.27, 3.621, 7.373], [4.61, 4.498, 6.304], [5.695, 4.414, 10.263], [3.18, 7.345, 6.145], [7.237, 4.125, 7.853], [2.834, 1.09, 7.217], [1.215, 5.859, 1.808], [10.047, 6.283, 4.147], [8.314, 1.585, 8.523], [0.24, 8.371, 6.872], [3.283, 4.87, 0.788], [5.989, 4.002, 2.593], [6.885, 7.789, 7.672], [0.701, 9.83, 8.999], [2.101, 0.249, 2.841], [8.246, 0.502, 0.369], [5.051, 0.115, 3.084], [2.584, 1.911, 9.761], [3.006, 7.407, 0.493], [2.292, 3.634, 6.816], [7.813, 8.945, 5.412], [10.299, 8.813, 4.364], [8.886, 3.363, 5.348], [7.467, 1.508, 2.745], [8.73, 6.367, 6.598], [2.535, 6.711, 8.894], [0.484, 4.101, 9.88], [1.966, 8.119, 3.263], [7.322, 6.802, 10.41], [0.374, 2.948, 2.067], [2.076, 9.651, 5.324], [0.377, 7.236, 10.062], [3.768, 5.152, 3.6], [4.431, 7.864, 3.332], [9.403, 10.39, 7.218], [5.257, 6.281, 1.442], [3.059, 9.396, 7.955], [0.018, 1.258, 0.132], [6.183, 9.281, 0.677], [0.244, 1.188, 5.569], [3.36, 2.3, 1.578], [0.507, 3.941, 4.378], [1.137, 5.878, 6.326], [4.736, 8.093, 9.402], [7.445, 6.524, 2.839], [7.421, 9.558, 3.021], [6.808, 4.892, 4.937]], "Zr": [[6.367, 0.339, 1.414], [6.882, 2.803, 9.214], [1.117, 10.397, 7.011], [1.214, 7.652, 5.291]]}}, "structure_relaxed_by_dft": {"cubic_cell_side_angstrom": 10.646, "positions_angstrom": {"Hf": [[0.918, 1.996, 3.891], [4.177, 3.12, 3.172], [7.215, 4.94, 1.237], [9.605, 0.184, 9.381], [3.957, 2.643, 6.295], [8.805, 8.421, 7.03], [5.646, 6.089, 3.791], [10.034, 4.939, 5.847], [9.195, 7.374, 0.159], [3.142, 6.572, 2.255], [8.491, 7.994, 3.629], [7.303, 3.004, 4.206], [6.607, 8.889, 9.456], [3.552, 9.558, 3.886], [4.883, 6.39, 10.253], [10.404, 4.815, 2.642], [1.223, 3.059, 8.418], [0.429, 9.521, 2.658], [2.17, 8.628, 9.718], [1.926, 0.833, 0.757], [9.152, 1.937, 1.528], [3.999, 3.242, 10.382], [6.586, 5.684, 6.846], [3.042, 5.538, 7.184], [4.762, 8.29, 7.044], [9.269, 1.823, 6.683], [4.035, 0.494, 8.749], [1.639, 5.609, 10.322], [6.602, 10.488, 4.544]], "O": [[2.845, 2.333, 4.451], [10.128, 0.664, 2.896], [7.607, 1.254, 5.522], [5.713, 7.069, 5.539], [4.874, 2.397, 8.224], [8.729, 8.829, 9.271], [3.29, 10.292, 10.452], [9.189, 5.609, 1.033], [1.158, 9.541, 0.804], [2.912, 4.363, 9.017], [0.229, 1.353, 8.127], [7.936, 3.209, 0.271], [4.911, 9.722, 5.471], [9.486, 8.39, 1.825], [5.748, 10.23, 8.197], [4.948, 6.131, 8.058], [8.586, 3.752, 2.653], [5.425, 1.568, 10.535], [5.354, 2.331, 4.713], [10.208, 3.625, 7.358], [4.594, 4.532, 6.26], [5.745, 4.394, 10.274], [3.184, 7.329, 6.118], [7.227, 4.047, 7.795], [2.846, 1.107, 7.169], [1.274, 5.791, 1.778], [10.006, 6.24, 4.103], [8.302, 1.558, 8.525], [0.241, 8.353, 6.828], [3.395, 4.947, 0.683], [6.005, 3.918, 2.635], [6.856, 7.835, 7.655], [0.705, 9.787, 8.965], [2.06, 0.28, 2.838], [8.181, 0.42, 0.358], [4.971, 0.157, 3.048], [2.541, 1.911, 9.719], [3.145, 7.413, 0.47], [2.259, 3.64, 6.765], [7.791, 8.949, 5.367], [10.248, 8.755, 4.327], [8.96, 3.29, 5.261], [7.412, 1.445, 2.79], [8.7, 6.345, 6.599], [2.415, 6.766, 8.773], [0.452, 4.16, 9.873], [1.955, 8.094, 3.216], [7.112, 6.799, 10.367], [0.37, 2.893, 2.051], [2.071, 9.619, 5.287], [0.381, 7.253, 10.163], [3.761, 5.06, 3.544], [4.411, 7.807, 3.38], [9.372, 10.357, 7.21], [5.307, 6.232, 1.606], [3.054, 9.41, 7.929], [10.635, 1.247, 0.147], [6.032, 9.224, 0.633], [0.263, 1.172, 5.578], [3.354, 2.346, 1.514], [0.558, 3.951, 4.334], [1.124, 5.864, 6.281], [4.757, 8.16, 9.271], [7.444, 6.433, 2.904], [7.309, 9.492, 2.969], [6.815, 4.835, 4.981]], "Zr": [[6.302, 0.291, 1.413], [6.863, 2.764, 9.204], [1.136, 10.371, 6.996], [1.208, 7.624, 5.255]]}}, "run_times": ["melt and quench on the learned potential PET-MAD-S 1.6 (with VASP's single points, to correct its pressure), 6 runs (99 atoms): 6,258 to 8,771 s each on 4 vCPUs (AMD EPYC, Intel Xeon).", "r²SCAN+rVV10 relaxation in VASP, 6 runs (99 atoms): 244 to 940 s each on 16 vCPUs (AMD EPYC, Intel Xeon).", "r²SCAN response to a field in VASP, 4 runs (99 atoms): 921 to 1,448 s each on 16 vCPUs (AMD EPYC, Intel Xeon).", "r²SCAN+rVV10 force constants in VASP, 4 runs (99 atoms): 488 to 1,059 s each on 16 vCPUs (AMD EPYC, Intel Xeon).", "r²SCAN+rVV10 elastic constants in VASP, 6 runs (99 atoms): 824 to 1,173 s each on 16 vCPUs (AMD EPYC, Intel Xeon).", "HSE06 levels in VASP, 4 runs (99 atoms): 226 to 416 s each on 16 vCPUs (AMD EPYC, Intel Xeon).", "r²SCAN optical spectrum in VASP, 4 runs (99 atoms): 561 to 860 s each on 16 vCPUs (AMD EPYC, Intel Xeon)."]}